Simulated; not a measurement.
{"formula": "Pb2Pa2Se7", "space_group": "Imm2", "property": "relaxed structure and formation energy", "method": {"name": "r²SCAN+rVV10", "program": "dft", "known_error": "On compounds of Pa to Cm in our tests, with or without rVV10, it missed over 50 measured formation enthalpies by 0.07 to 0.08 eV per atom and 147 volumes by 2.2% on average. Its competing phases and elements may have used any of our builds. Put on one zero, their energies agreed within 0.13 meV per atom in nine of ten, but about one magnetic run in fifty ended in another state."}, "notes": ["A learned potential took the relaxation's first steps, and DFT finished it. No distortion of lower symmetry was looked for, except any that an order of spins or orbitals brings, so the crystal may be unstable against one.", "The values with spin–orbit coupling rest on a further run, with no atom moved. All the others leave it out. With Pa to Cm we haven't tested the coupling's effect on the formation energy against measurement, and it can differ much between functionals and between programs.", "The hull is built from a list of measured and predicted phases of these elements, in the same method. Most of those were relaxed by a learned potential and then loosely by DFT, which in a few left the potential's cell as it was.", "In our tests the cohesive energies of Th to Cm missed by up to 1 eV per atom.", "Without spin–orbit coupling, which lowers free atoms of Tl, Pb, Bi and Po, the cohesive energy is too high.", "A label such as Pb1 counts that element's sites, in the structure's order.", "The formation energy is relative to fcc Pb, tetragonal Pa and trigonal Se.", "Our list of phases has no other structure of this formula, so none was compared.", "Few compounds of Pa have been made, so a missing competing phase is likelier than usual.", "Protactinium has no stable isotope, so this crystal is radioactive.", "Its two gaps alone don't show whether spin–orbit coupling has inverted the bands.", "Without spin–orbit coupling, the gap in r²SCAN+rVV10 of a compound of Pb, Bi or Po can be far wider than the real one, as it is in PbTe and Bi₂Te₃.", "With spin–orbit coupling a gap in r²SCAN+rVV10 is usually too narrow, unless the bands are inverted, so it needn't be nearer the real one than the gap without."], "caution": "Some of these results are doubtful; see the notes after them.", "values": {"formation_energy_eV_per_atom": -1.166, "energy_above_hull_meV_per_atom": 29, "cohesive_energy_eV_per_atom": 4.7, "band_gap_eV": 0.42, "gap_is_direct": false, "least_direct_gap_eV": 0.54, "density_g_per_cm3": 8.37, "volume_Å3_per_atom": 25.79, "magnetic_order": "none", "formation_energy_with_spin_orbit_eV_per_atom": -1.141, "band_gap_with_spin_orbit_eV": 0.21, "least_direct_gap_with_spin_orbit_eV": 0.37, "dimensions_of_bonding": 3, "is_polar": true, "nearest_neighbours_Å": {"Pb–Se": 2.78, "Pa–Se": 2.83}, "neighbours": {"Pb1": "7 Se (1 at 2.78, 4 at 3.16 and 2 at 3.19 Å)", "Pb2": "8 Se (2 at 2.81, 2 at 2.93 and 4 at 3.42 Å)", "Pa": "9 Se (8 at 2.83 to 3.27 and 1 at 3.78 Å)", "Se1": "3 Pb (1 at 2.78 and 2 at 2.81 Å) and 2 Pa at 3.78 Å", "Se2": "2 Pa at 2.83 Å (91° apart) and 3 Pb (1 at 3.19 and 2 at 3.42 Å)", "Se3": "3 Pa (2 at 2.84 and 1 at 3.00 Å) and 1 Pb at 2.93 Å", "Se4": "3 Pa (2 at 2.97 and 1 at 3.27 Å) and 2 Pb at 3.16 Å"}, "lowest_mixture_of_other_formulas": [{"formula": "Pa2Se5", "space_group": "C2/c", "share_of_atoms": 0.636, "formation_energy_eV_per_atom": -1.496, "structure_is_from": "Alexandria"}, {"formula": "PbSe", "space_group": "Fm-3m", "share_of_atoms": 0.364, "formation_energy_eV_per_atom": -0.669, "structure_is_from": "the Materials Project"}], "energy_above_that_mixture_meV_per_atom": 29}, "structure": {"cell": {"a": 4.03, "b": 15.439, "c": 9.117}, "sites": [["Pb", "2a", 0, 0, 0], ["Pb", "2b", 0, 0.5, 0.0194], ["Pa", "4d", 0, 0.2421, 0.2397], ["Se", "2a", 0, 0, 0.3045], ["Se", "4d", 0, 0.1298, 0.7275], ["Se", "4d", 0, 0.3169, 0.9354], ["Se", "4d", 0, 0.3455, 0.5522]], "relaxed_in": "r²SCAN+rVV10", "before_relaxation": {"source": "a calculated one from the Alexandria database", "space_group": "Imm2", "cell": {"a": 4.044, "b": 15.628, "c": 9.217}, "sites": [["Pb", "2a", 0, 0, 0], ["Pb", "2b", 0, 0.5, 0.0189], ["Pa", "4d", 0, 0.2414, 0.238], ["Se", "2a", 0, 0, 0.3034], ["Se", "4d", 0, 0.1313, 0.7277], ["Se", "4d", 0, 0.3167, 0.9342], ["Se", "4d", 0, 0.3444, 0.551]]}}, "notes_on_the_results": {"notes": ["With a gap as narrow as this crystal's, r²SCAN+rVV10 can put the wrong valley lowest, as it does in Ge.", "Through its 7 Se, Pb1 shares faces with 2 Pa, edges with 4 Pb and 4 Pa, and corners with 2 Pb and 4 Pa. Through its 8 Se, Pb2 shares faces with 2 Pb and 2 Pa, edges with 2 Pb and 4 Pa, and corners with 2 Pb and 4 Pa. Through its 9 Se, Pa shares faces with 2 Pb and 2 Pa, edges with 4 Pb and 4 Pa, and corners with 4 Pb and 1 Pa.", "No moments survive from a start with parallel spins.", "The band gap is indirect, from Γ to a point near k = (0.43, 0.42, 0.5). The least direct gap lies at Γ. Here k is in the reciprocal axes of the conventional cell."]}, "run_times": {"relaxation_and_ground_state": ["The learned potential PET-MAD, first guess at the structure, which DFT may not use (11 atoms): 14 s on 4 vCPUs (Intel Xeon).", "r²SCAN+rVV10 single point, 4 runs (11 atoms): from 38 s (48 k-points) to 56 s (40 k-points, spin-polarised) on 4 vCPUs (Intel Xeon), summing to 3.3 min.", "r²SCAN+rVV10 relaxation (11 atoms, 64 k-points, 7 steps): 27 s on 16 vCPUs (Intel Xeon).", "r²SCAN+rVV10 single point with band energies, 2 runs (11 atoms, 80 k-points): 18 s (bands at 32 k-points) and 23 s (bands at 112 k-points) on 16 vCPUs (Intel Xeon).", "r²SCAN+rVV10+SOC single point with band energies, 2 runs (11 atoms, 48 k-points): 17 s (bands at 10 k-points) and 28 s (with a search for the band edges over many further k-points) on 16 vCPUs (Intel Xeon).", "Together these used 44 vCPU-minutes."]}}